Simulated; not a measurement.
{"formula": "Cr32N3", "space_group": "P2/m", "property": "magnetic ground state among collinear orders", "method": {"name": "r²SCAN", "program": "dft", "known_error": "On metals of V to Ni other than oxides and halides in our tests, it told rightly whether a magnet has a net moment or is an antiferromagnet in 82 of 96, made strong magnets' net moments 14% too large on average, and gave moments to 13 of 22 that have no magnetic order. Its competing phases and elements may have used any of our builds. Put on one zero, their energies agreed within 0.13 meV per atom in nine of ten, but about one magnetic run in fifty ended in another state."}, "notes": ["The moments are spins alone, and a site's is that within a sphere whose radius is about 0.4 of its atom's shortest bond.", "A label such as Cr1 counts that element's sites, in the structure's order.", "Moments that are too large can reverse the polarisation's sign, as they do in iron.", "In our tests r²SCAN made most magnetic metals' net moments too large, a few by over half. A weak moment can be several times too large, and even a large one may not be real.", "r²SCAN's large moments on Cr made several metals' volumes over 5% too large in our tests.", "r²SCAN puts the magnetic metals Cr, Fe and Co too low in energy beside many of their compounds, so this crystal's energy above the hull may be too high."], "caution": "Some of these results are doubtful; see the notes after them.", "structure": {"cell": {"a": 8.568, "b": 2.949, "c": 17.133, "beta": 91.23}, "sites": [["Cr", "2m", 0.1072, 0, 0.8132], ["Cr", "2m", 0.1246, 0, 0.3173], ["Cr", "2m", 0.1271, 0, 0.5644], ["Cr", "2m", 0.1614, 0, 0.0797], ["Cr", "2m", 0.3768, 0, 0.6918], ["Cr", "2m", 0.3672, 0, 0.9423], ["Cr", "2m", 0.3718, 0, 0.4418], ["Cr", "2m", 0.3985, 0, 0.1959], ["Cr", "2n", 0.1073, 0.5, 0.9446], ["Cr", "2n", 0.1203, 0.5, 0.4415], ["Cr", "2n", 0.1192, 0.5, 0.6882], ["Cr", "2n", 0.1367, 0.5, 0.1937], ["Cr", "2n", 0.334, 0.5, 0.8281], ["Cr", "2n", 0.3533, 0.5, 0.3283], ["Cr", "2n", 0.3757, 0.5, 0.5627], ["Cr", "2n", 0.3882, 0.5, 0.0654], ["N", "1a", 0, 0, 0], ["N", "2n", 0.4883, 0.5, 0.7489]], "relaxed_in": "r²SCAN", "starting_structure": "a guess, made by putting other elements into another crystal's structure, and relaxing or resizing it with learned potentials"}, "values": {"magnetic_order": "ferrimagnetic", "kind_of_order_is_decided_in_this_method": true, "net_moment_μB_per_formula_unit": 1.62, "magnetisation_T": 0.044, "site_moments_μB": {"Cr1": -2.42, "Cr2": -2.35, "Cr3": -2.57, "Cr4": -1.96, "Cr5": -2.01, "Cr6": -2.42, "Cr7": -2.36, "Cr8": -1.9, "Cr9": 1.96, "Cr10": 2.62, "Cr11": 2.63, "Cr12": 2.42, "Cr13": 1.95, "Cr14": 1.93, "Cr15": 2.63, "Cr16": 2.41, "N1": -0.1, "N2": 0.11}, "spin_polarisation_at_fermi_level_percent": -27, "list_of_orders": [{"order": "the ground state's order (spins opposed in all of the Cr14–Cr7 pairs at 2.44 Å, all of the Cr11–Cr2 pairs at 2.56 Å, all of the Cr1–Cr12 pairs at 2.56 Å, all of the Cr16–Cr6 pairs at 2.57 Å, all of the Cr11–Cr5 pairs at 2.65 Å, all of the Cr6–Cr9 pairs at 2.67 Å, none of the Cr13–Cr14 pairs at 3.83 Å, none of the Cr4–Cr4 pairs at 3.84 Å and none of the Cr9–Cr9 pairs at 3.98 Å)", "energy_meV_per_magnetic_atom": 0}, {"order": "spins opposed in all of the Cr14–Cr7 pairs at 2.44 Å, all of the Cr11–Cr2 pairs at 2.56 Å, all of the Cr1–Cr12 pairs at 2.56 Å, all of the Cr16–Cr6 pairs at 2.57 Å, half of the Cr11–Cr5 pairs at 2.65 Å, all of the Cr6–Cr9 pairs at 2.67 Å, none of the Cr13–Cr14 pairs at 3.83 Å, none of the Cr4–Cr4 pairs at 3.84 Å and none of the Cr9–Cr9 pairs at 3.98 Å", "energy_meV_per_magnetic_atom": 38}, {"order": "spins opposed in all of the Cr14–Cr7 pairs at 2.44 Å, all of the Cr11–Cr2 pairs at 2.56 Å, all of the Cr1–Cr12 pairs at 2.56 Å, half of the Cr16–Cr6 pairs at 2.57 Å, all of the Cr11–Cr5 pairs at 2.65 Å, all of the Cr6–Cr9 pairs at 2.67 Å, none of the Cr13–Cr14 pairs at 3.83 Å, all of the Cr4–Cr4 pairs at 3.84 Å and all of the Cr9–Cr9 pairs at 3.98 Å", "energy_meV_per_magnetic_atom": 53}, {"order": "spins opposed in all of the Cr14–Cr7 pairs at 2.44 Å, none of the Cr11–Cr2 pairs at 2.56 Å, none of the Cr1–Cr12 pairs at 2.56 Å, half of the Cr16–Cr6 pairs at 2.57 Å, all of the Cr11–Cr5 pairs at 2.65 Å, all of the Cr6–Cr9 pairs at 2.67 Å, all of the Cr13–Cr14 pairs at 3.83 Å, all of the Cr4–Cr4 pairs at 3.84 Å and all of the Cr9–Cr9 pairs at 3.98 Å", "energy_meV_per_magnetic_atom": 242}]}, "ground_state": {"method": "r²SCAN", "program": "dft", "energy_above_hull_meV_per_atom": 87}, "notes_on_the_results": {"notes": ["By their coarse meshes of k-points, the list's energies can be several meV off.", "The polarisation is averaged over about 0.1 eV, and is negative since it favours the minority spin.", "Spins are opposed in all of the Cr14–Cr7 pairs at 2.44 Å and in all of the Cr1–Cr13 pairs at 2.45 Å. The pairs that N bridges at over 140° are Cr–N–Cr at 3.84 Å (179 to 180°) and 3.99 Å (179 to 180°), all parallel.", "This is the lowest state found from 74 collinear starts. The list's distances and energies, per Cr, are from rougher runs with fewer k-points, on the structure relaxed from parallel spins. Some spins of a parallel start turned over by themselves, so there is no relaxed parallel state to compare with. The list leaves out further states, from +89 up."]}}